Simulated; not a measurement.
{"what": "The least recoil energy that knocks H off a surface, as in sputtering and in the ion step of plasma atomic layer etching", "surface": "Si(111), with one H on each top Si atom", "kick": "It's given to the H atom, 50° from the outward normal, towards one azimuth that was drawn at random from those with no atom straight ahead.", "series": "Other records change the material, its ending, the modifier, its coverage, the kicked atoms or the angle.", "method": "Born–Oppenheimer molecular dynamics in plane-wave PAW DFT, with r²SCAN in VASP, a cutoff of 400 eV and no dipole correction. It has a shifted 2×2 mesh, Gaussian smearing of 0.08 eV, whose free energy it follows, and the PAW files H and Si.", "search": "The kicked atoms are given one common velocity, and the rest start still, at 0 K. Velocity Verlet moves them on VASP's forces, with no thermostat and a time step that keeps each move under about 0.1 Å. As bonds stretch, the electrons are solved again from spin-polarised starts, and a lower state is taken. A trial near the threshold then goes back to about where that state became the lower. The energy that it still gains is added to the outward motion of the kicked atoms and their ligands. A trial ends once the leading atom has turned back, or has come clear, with whatever it carries, by 2.5 Å more than the covalent radii's sum and at least 4 Å, or by 0.8 Å less once it's over the whole slab and pulled by under 0.2 eV/Å. One that does neither in 1.6 ps or 700 steps, or that nears the slab's next image, counts as not leaving. One that is clear counts as leaving if it has energy to spare. That is its kinetic energy along the normal, less the binding that remains and the numerical drift of the total energy, of which a hot molecule, or one with atoms that weren't kicked, is charged only its rise's share. The binding comes from the slab and the fragment calculated apart, each neutral and as it stands. Kicks are tried until one that takes it off and one that doesn't lie within 6%. That assumes that a stronger kick never does less, which can fail where the atom runs into others or can take them with it. Where that seemed likely, a weaker kick was tried too.", "limits": "This is one site and one direction, and counts only the first flight. What leaves is taken to be neutral, and the electrons stay in their lowest state that was found. Their total spin is free to change, which a real flight may be too quick for, and would then cost more. There are no vibrations, which would spread the threshold, and no spin–orbit coupling, which would lower it for a heavy open-shell atom. It isn't the ion energy at which sputtering begins, since an ion passes on only part of its energy, and that has to be turned outwards.", "check_against_measurements": "Three thresholds in r²SCAN were checked against electron-beam damage. A threshold's largest part is the energy to free an atom, which was checked by 24 elements' cohesive energies, without zero-point or spin–orbit terms. In r²SCAN those are a mean of 0.36 eV (6%) off, and the differences between elements 0.51 eV (25%), of which 94% have the right sign. The three thresholds meet the marks that were set beforehand, but those differences miss theirs, of 20%, so a comparison between elemental solids is rough. Its bonds to other elements weren't checked.", "slab": "H₁₈Si₅₄, over 115 Å². The slab was cut from the bulk crystal, with 3 bilayers and an H-capped back. The lowest bilayer and its H are held. Its lattice is r²SCAN+rVV10's, from our DFT code. Its free atoms were relaxed in r²SCAN in VASP, to a largest force of 0.03 eV/Å.", "threshold_in_r²SCAN": {"eV": 4.68, "between_eV": [4.675, 4.932], "found": "where the spare energy vanishes, by interpolation", "the_H_leaves_just_above_it_as": "H", "ratio_to_the_frozen_removal_energy": 1.34, "note": "After a kick of 4.675 eV, H comes clear, but too slowly along the normal to get away. It then still has 1.1 eV of sideways motion, and wasn't followed further, so it might bounce off, and a kick under this threshold remove it in the end."}, "the_kicked_atoms": {"about": "In r²SCAN, before the kick. Bonds are judged by distance, up to 1.25 times the covalent radii's sum, but none is counted between a compound's cations, and only one for an H on a non-metal. Bader's charges scatter by about 0.1 e between like atoms, and divide a bond between the host's own atoms unreliably.", "kicked_mass_Da": 1.0, "depth_of_the_H_under_the_highest_atom_Å": 0.0, "bonds_to_the_rest_Å": {"H–Si": [1.5]}, "Bader_charges_e": {"the_kicked_H": -0.61, "mean_of_the_atoms_that_hold_it": {"Si": 0.66}}, "the_slab's_gap_on_these_k_points_eV": 1.46}, "frozen_removal_energy": {"about": "The energy to take the kicked atoms far away with every atom frozen, theirs and the slab's, as single points on the r²SCAN structure. The slab and the free atoms are each neutral, and each the lowest that a few starting spins led to. The other methods start from r²SCAN's electronic states, and only rVV10 has long-range dispersion. Nothing relaxes, so it's more than a desorption energy.", "eV": {"r²SCAN": 3.51, "r²SCAN+rVV10": 3.52, "PBEsol": 3.51, "RPBE": 3.36, "HSE06": 3.5}, "the_methods": "agree that it costs energy", "spread_eV": 0.16, "spread_%_of_r²SCAN's": 4.6, "moments_in_r²SCAN_μB": {"free H": 1, "the slab that is left": 1.0}}, "trials_in_r²SCAN": [{"kick_eV": 4.675, "outcome": "H comes clear, but would fall back", "after_fs": 65, "steps_calculated": 114, "highest_rise_Å": 2.45, "kinetic_energy_along_the_normal_eV": 0.01, "binding_that_remains_eV": 0.03, "spare_eV": 0.0, "gained_by_changes_of_spin_state_eV": 0.01, "drift_of_the_total_energy_%_of_the_kick": -0.4}, {"kick_eV": 4.932, "outcome": "H leaves", "after_fs": 52, "steps_calculated": 102, "highest_rise_Å": 3.06, "kinetic_energy_along_the_normal_eV": 0.08, "binding_that_remains_eV": 0.01, "spare_eV": 0.08, "gained_by_changes_of_spin_state_eV": 0.01, "drift_of_the_total_energy_%_of_the_kick": -0.2}, {"kick_eV": 6.222, "outcome": "H leaves", "after_fs": 24, "steps_calculated": 66, "highest_rise_Å": 2.9, "kinetic_energy_along_the_normal_eV": 0.54, "binding_that_remains_eV": 0.01, "spare_eV": 0.53, "gained_by_changes_of_spin_state_eV": 0.02, "drift_of_the_total_energy_%_of_the_kick": -0.1}, {"kick_eV": 8.103, "outcome": "H leaves", "after_fs": 18, "steps_calculated": 63, "highest_rise_Å": 3.08, "kinetic_energy_along_the_normal_eV": 1.25, "binding_that_remains_eV": 0.01, "spare_eV": 1.24, "gained_by_changes_of_spin_state_eV": 0.03, "drift_of_the_total_energy_%_of_the_kick": 0.0}], "the_slowest_flight_that_left": {"about": "In r²SCAN, after the kick of 4.932 eV. The rise, the kinetic energy and the pull are along the normal, for the centre of mass of the kicked atoms with any ligands that hung on them, less any that have broken away. Their moment is that within the PAW spheres, which hold only part of it.", "columns": ["fs", "rise_Å", "kinetic_energy_eV", "the_cell's_potential_energy_eV", "pull_back_eV_per_Å", "moment_μB"], "rows": [[3.13, 0.53, 0.93, 1.63, 2.5, 0.0], [8.26, 1.0, 0.25, 3.18, 0.44, 0.33], [16.69, 1.51, 0.17, 3.45, 0.1, 0.36], [27.03, 2.02, 0.1, 3.51, 0.04, 0.38], [38.65, 2.52, 0.09, 3.52, 0.02, 0.38], [50.87, 3.02, 0.08, 3.52, 0.01, 0.38]], "hardest_pull_eV_per_Å": 2.67, "at_a_rise_of_Å": 0.39, "as_H_comes_clear": {"angle_from_the_normal_deg": 76, "kinetic_energy_of_its_sideways_motion_eV": 1.28, "kinetic_energy_of_the_slab_eV": 0.03, "largest_move_of_an_atom_of_the_slab_Å": 0.09}}, "least_energy_of_a_particle_that_could_give_the_kick": {"about": "By the kinematics of one elastic head-on collision, from the r²SCAN threshold. They hold only for one direct hit from behind the atom, as by an electron that has crossed a thin foil, and aren't thresholds for a plasma's ions.", "an_ion_eV": {"He": 7.28, "Ne": 25.8, "Ar": 48.8, "Kr": 99.7, "Xe": 155.0}, "an_electron_keV": 2.15}, "tests_of_the_method": {"The frozen removal energy in r²SCAN on a Γ-centred 3×3 mesh": {"eV": 3.51, "difference_eV": 0.0, "difference_%": 0.0}}, "structure": {"about": "In Å, with atoms counted from 0.", "cell": [[11.531, 0.0, 0.0], [-5.766, 9.986, 0.0], [0.0, 0.0, 24.0]], "symbols": ["Si", "Si", "Si", "Si", "Si", "Si", "Si", "Si", "Si", "Si", "Si", "Si", "Si", "Si", "Si", "Si", "Si", "Si", "Si", "Si", "Si", "Si", "Si", "Si", "Si", "Si", "Si", "Si", "Si", "Si", "Si", "Si", "Si", "Si", "Si", "Si", "Si", "Si", "Si", "Si", "Si", "Si", "Si", "Si", "Si", "Si", "Si", "Si", "Si", "Si", "Si", "Si", "Si", "Si", "H", "H", "H", "H", "H", "H", "H", "H", "H", "H", "H", "H", "H", "H", "H", "H", "H", "H"], "positions": [[1.922, 7.767, 3.496], [5.766, 1.11, 3.496], [3.844, 4.438, 3.496], [5.766, 7.767, 3.496], [9.609, 1.11, 3.496], [7.687, 4.438, 3.496], [-1.922, 7.767, 3.496], [1.922, 1.11, 3.496], [0.0, 4.438, 3.496], [0.0, 6.658, 4.28], [3.844, 0.0, 4.28], [1.922, 3.329, 4.28], [3.844, 6.658, 4.28], [7.687, 0.0, 4.28], [5.766, 3.329, 4.28], [-3.844, 6.658, 4.28], [0.0, 0.0, 4.28], [-1.922, 3.329, 4.28], [3.843, 6.658, 6.629], [7.687, 0.0, 6.629], [5.765, 3.329, 6.629], [-3.844, 6.657, 6.629], [-5.766, 9.986, 6.629], [-1.922, 3.329, 6.629], [0.0, 6.657, 6.629], [3.844, 0.0, 6.629], [1.922, 3.329, 6.629], [1.922, 5.548, 7.415], [0.0, 8.876, 7.415], [3.844, 2.219, 7.416], [5.765, 5.548, 7.415], [3.843, 8.877, 7.416], [7.687, 2.219, 7.415], [-1.922, 5.548, 7.416], [-3.844, 8.877, 7.415], [0.0, 2.219, 7.415], [5.765, 5.548, 9.766], [3.844, 8.877, 9.767], [7.687, 2.219, 9.766], [-1.922, 5.548, 9.767], [-3.844, 8.877, 9.766], [0.0, 2.219, 9.766], [1.922, 5.548, 9.767], [0.0, 8.876, 9.766], [3.844, 2.219, 9.767], [3.844, 4.438, 10.528], [1.922, 7.767, 10.528], [5.765, 1.109, 10.528], [7.686, 4.438, 10.528], [5.765, 7.767, 10.528], [9.609, 1.11, 10.528], [0.0, 4.438, 10.528], [-1.922, 7.767, 10.528], [1.921, 1.11, 10.528], [1.922, 7.767, 2.0], [5.766, 1.11, 2.0], [3.844, 4.438, 2.0], [5.766, 7.767, 2.0], [9.609, 1.11, 2.0], [7.687, 4.438, 2.0], [-1.922, 7.767, 2.0], [1.922, 1.11, 2.0], [0.0, 4.438, 2.0], [3.844, 4.439, 12.024], [1.921, 7.767, 12.024], [5.766, 1.108, 12.023], [7.685, 4.438, 12.023], [5.766, 7.766, 12.023], [9.609, 1.11, 12.024], [0.0, 4.437, 12.024], [-1.922, 7.768, 12.024], [1.921, 1.11, 12.024]], "held_atoms": [0, 1, 2, 3, 4, 5, 6, 7, 8, 9, 10, 11, 12, 13, 14, 15, 16, 17, 54, 55, 56, 57, 58, 59, 60, 61, 62], "kicked_atoms": [63], "direction_of_the_kick": [-0.765, 0.045, 0.643], "moves_of_over_0.2_Å_by_the_end_of_the_trial_at_4.932_eV": {"H 63": [-8.55, 0.37, 3.06]}}, "run_times": ["r²SCAN relaxation in VASP (72 atoms): 165 s on 32 vCPUs (AMD EPYC).", "single point in VASP (r²SCAN), 8 runs (71 to 72 atoms): 54 to 457 s each on 32 vCPUs (AMD EPYC, Intel Xeon).", "single points of a free atom or molecule in VASP, in several spin states (r²SCAN) (1 atoms): 19 s on 16 vCPUs (Intel Xeon).", "a leg of a r²SCAN trajectory in VASP, 5 runs (72 atoms): 3,599 to 4,556 s each on 32 vCPUs (AMD EPYC).", "single points in VASP (r²SCAN, r²SCAN+rVV10, PBEsol, RPBE), 2 runs (71 to 72 atoms): 123 to 194 s each on 32 vCPUs (AMD EPYC, Intel Xeon).", "single points of a free atom or molecule in VASP, in several spin states (r²SCAN, r²SCAN+rVV10, PBEsol, RPBE) (1 atoms): 44 s on 16 vCPUs (Intel Xeon).", "r²SCAN single point in VASP, with Bader's charges by critic2 (72 atoms): 97 s on 32 vCPUs (AMD EPYC).", "single points in VASP (r²SCAN, HSE06), 2 runs (71 to 72 atoms): 644 to 968 s each on 32 vCPUs (AMD EPYC).", "single points of a free atom or molecule in VASP, in several spin states (r²SCAN, HSE06) (1 atoms): 64 s on 16 vCPUs (AMD EPYC)."]}